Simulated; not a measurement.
{"formula": "Y2IrSn2", "space_group": "C2/m", "property": "Mössbauer parameters", "of": {"nucleus": "193Ir"}, "method": {"name": "r²SCAN", "program": "dft", "known_error": "These runs use's own PAW data, which differ from the ground state's."}, "notes": ["Spin–orbit coupling is left out, which can move the gradients at and beside Ir and Sn. In our tests it moved some heavy elements' by next to nothing, and Bi's in Bi₂Se₃ by over half.", "The line was fitted to shifts from −2.26 to +0.26 mm/s, so one outside that range may be further off."], "values": {"sites": {"Ir": {"isomer_shift_mm_per_s": 0.32, "quadrupole_splitting_mm_per_s": 2.28, "Vzz_1e21_V_per_m2": 13.7, "asymmetry": 0.7, "Vzz_axis": "towards a neighbouring Sn"}}}, "structure": {"cell": {"a": 10.922, "b": 4.481, "c": 10.962, "beta": 115.99}, "sites": [["Y", "4i", 0.0009, 0, 0.1704], ["Y", "4i", 0.1875, 0, 0.6291], ["Ir", "4i", 0.2765, 0, 0.1741], ["Sn", "4i", 0.3436, 0, 0.9523], ["Sn", "4i", 0.4712, 0, 0.6167]], "relaxed_in": "r²SCAN", "starting_structure": "a calculated one from the Open Quantum Materials Database"}, "ground_state": {"method": "r²SCAN", "program": "dft", "energy_above_hull_meV_per_atom": 0, "magnetic_order": "none"}, "notes_on_the_results": {"notes": ["The parameters are for atoms at rest. Velocities are for the γ ray of 73 keV. The splitting has the sign of eQVzz, for the ground level's tabulated quadrupole moment Q of +751 mb (Stone, IAEA, INDC(NDS)-0833, 2021).", "By Löwdin's projections in the DFT code, Ir's d orbitals hold 8.17 electrons, and dxy + dx²−y² − (dxz + dyz)/2 − dz² is −0.02, with z along the axis of Vzz. These counts move charge from anions to cations, so they compare only between sites with like neighbours, and to about 0.03 electron. A positive imbalance makes Vzz more positive, but uneven p orbitals, which aren't counted, often outweigh it.", "The isomer shift is against Ir metal, from the density at the nucleus by a straight line that is fitted to the measured shifts of 7 sites. So few sites make the known error itself unsure, and five of them are complex ions, which we calculated in salts of our own choice."]}, "run_times": {"this_property": ["r²SCAN single point with electric field gradients (10 atoms, 1,620 k-points): 94 s on 16 vCPUs (Intel Xeon).", "r²SCAN single point with electric field gradients on a coarser k-mesh as a check (10 atoms, 960 k-points): 2.1 min on 4 vCPUs (Intel Xeon).", "r²SCAN single point (10 atoms, 450 k-points): 24 s on 16 vCPUs (AMD EPYC).", "Together these used 40 vCPU-minutes."]}}